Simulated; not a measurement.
{"formula": "ZnIn2S4", "space_group": "Fd-3m", "property": "Raman spectrum", "method": {"name": "harmonic modes at Γ, from force constants, Born charges and Raman tensors by perturbation theory in r²SCAN, with Placzek's formula for a powder's areas at 532 nm and 300 K, off resonance", "program": "The DFT code, with our own scripts for the modes, their symmetries and their areas", "known_error": "In our tests on 40 insulators, half of 110 measured Raman lines were met within 1.4%, and nine in ten within 7%; the line of largest area was the one that is measured strongest in 8 of 10 crystals (whose spectra we took from memory), and no efficiency was set against a measured one."}, "notes": ["Strongest means of largest area. Widths aren't calculated, and a narrow line may stand taller.", "Only a few kinds of bond are examined in naming a mode's motion, so it may also stretch others.", "The remaining notes are on the crystal's structure and ground state.", "The gap in r²SCAN is typically 20 to 30% too narrow, by our tests."], "caution": "Some of these results are doubtful; see the notes after them.", "structure": {"origin_choice": 2, "cell": {"a": 10.641}, "sites": [["Zn", "8a", 0.125, 0.125, 0.125], ["In", "16d", 0.5, 0.5, 0.5], ["S", "32e", 0.254, 0.254, 0.254]], "relaxed_in": "r²SCAN", "starting_structure": "a calculated one from the Materials Project"}, "values": {"lines_allowed_by_symmetry": 5, "strongest_line_cm-1": 357, "strongest_line_percent_of_area": 67, "strongest_line_efficiency_1e-9_per_cm_per_sr": 560, "total_efficiency_1e-9_per_cm_per_sr": 840, "lines": [{"frequency_cm-1": 124, "symmetry": "T2g", "area_percent_of_strongest": 2, "kinetic_energy_and_motion": "Zn 88%"}, {"frequency_cm-1": 190, "symmetry": "Eg", "area_percent_of_strongest": 27, "kinetic_energy_and_motion": "S 100%"}, {"frequency_cm-1": 238, "symmetry": "T2g", "area_percent_of_strongest": 15, "kinetic_energy_and_motion": "S 90%; stretches Zn–S"}, {"frequency_cm-1": 302, "symmetry": "T2g", "area_percent_of_strongest": 5, "kinetic_energy_and_motion": "S 98%"}, {"frequency_cm-1": 357, "symmetry": "A1g", "area_percent_of_strongest": 100, "kinetic_energy_and_motion": "S 100%; stretches Zn–S"}], "optical_modes_by_where_symmetry_allows_them": {"Raman": "A1g + Eg + 3T2g", "infrared": "4T1u", "neither Raman nor infrared": "2A2u + 2Eu + T1g + 2T2u"}, "mean_electronic_permittivity": 6.51}, "measured": ["Measured on ZnIn2S4 (layered): electronic permittivity 6 (in the basal plane, 300 K, infrared)."], "ground_state": {"method": "r²SCAN", "program": "dft", "energy_above_hull_meV_per_atom": 0, "magnetic_order": "none"}, "notes_on_the_results": {"notes": ["In the vibration at 357 cm⁻¹, with the largest move of an atom taken as 0.1 Å, the first-order changes of length include +0.10 Å for Zn–S (2.38 Å long) and −0.06 Å for In–S (2.62 Å long).", "With a least direct gap of only 1.98 eV in r²SCAN, the Raman strengths are rough, and in our test a gap of 1.2 eV gave ZnO the wrong strongest line. They grow fast as a gap narrows, so any error in the gap shows in them, and a laser of 2.33 eV that is near the real gap, or above it, gives other strengths, by resonance.", "A separate calculation of its harmonic spectrum, by frozen waves, found no imaginary mode at its own wavevectors."]}, "run_times": {"this_property": ["r²SCAN DFPT Γ-point phonons, permittivity and Born charges with their ground state (14 atoms, 4×4×4 k-mesh, further k-points of its own for the field's response): 37 s on 16 vCPUs (AMD EPYC).", "r²SCAN DFPT Raman tensors and χ⁽²⁾ with their ground state (14 atoms, 3×3×3 k-mesh, 5×5×5 k-mesh for the density and further k-points of its own for the field's response): 89 s on 16 vCPUs (AMD EPYC).", "Together these used 34 vCPU-minutes."]}}